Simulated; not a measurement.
{"formula": "Ti6RhZn5", "space_group": "Immm", "property": "plasma frequency and Fermi velocity", "method": {"name": "r²SCAN", "program": "The DFT code and BoltzTraP2 26.3.1", "known_error": "In our tests on 28 metals, its plasma frequencies missed the measured ones by 13% in the median and were mostly too high, most of all in the magnets Fe and FeSn, at 1.7 and 2.6 times the measured."}, "notes": ["BoltzTraP2 interpolated the bands from 704 irreducible k-points. The sums over the Fermi surface are at 300 K, without spin–orbit coupling. The plasma frequency is Drude's, unscreened. All electrons are taken to have one mean free path λ, which isn't calculated. Correlations that make electrons heavier are left out.", "These are the figures of the magnetic order that is given, and can change much with that order."], "caution": "The crystal's structure or ground state is in some doubt; see the notes after the results.", "structure": {"cell": {"a": 4.379, "b": 6.329, "c": 13.184}, "sites": [["Ti", "4g", 0, 0.2466, 0], ["Ti", "8l", 0, 0.2514, 0.3335], ["Rh", "2b", 0, 0.5, 0.5], ["Zn", "2c", 0.5, 0.5, 0], ["Zn", "4i", 0, 0, 0.1676], ["Zn", "4j", 0.5, 0, 0.3334]], "relaxed_in": "r²SCAN", "starting_structure": "a calculated one from the Alexandria database"}, "values": {"plasma_frequency_eV": 1.76, "rms_fermi_velocity_1e5_m_per_s": 1.82, "resistivity_times_mean_free_path_1e-16_ohm_m2": 31.4, "lowest_plasma_frequency_eV": 1.34, "highest_plasma_frequency_eV": 2.12, "resistivity_times_mean_free_path_along_best_axis_1e-16_ohm_m2": 22.5, "resistivity_times_mean_free_path_along_worst_axis_1e-16_ohm_m2": 50.7}, "ground_state": {"method": "r²SCAN", "program": "dft", "energy_above_hull_meV_per_atom": 63, "magnetic_order": "antiferromagnetic"}, "notes_on_the_results": {"notes": ["The plasma frequency is 2.12 eV along a, 1.74 along c and 1.34 along b, with a root mean square of 1.76. On their own k-mesh, these sums have 0.55 states per eV and atom at the Fermi level.", "The resistivity times λ is 22.5 × 10⁻¹⁶ Ω m² along a, 31.8 along c and 50.7 along b, with a harmonic mean of 31.4.", "The remaining notes are on the crystal's structure and ground state.", "Only some starts reach its moments, and DFT often gives such a metal moments that the real one lacks, so this one's may not be real."]}, "run_times": {"this_property": ["r²SCAN single point with band energies, 8 runs (24 atoms, 240 k-points, spin-polarised): from 67 s (bands at 50 k-points) to 2.6 min (bands at 320 k-points) on 16 vCPUs (AMD EPYC), summing to 16 min.", "BoltzTraP2, band interpolation and Boltzmann transport, 4 runs (24 atoms, 28 bands): from 3 s (50 irreducible k-points) to 9 s (704 irreducible k-points) on 4 vCPUs (AMD EPYC), summing to 20 s.", "Together these used 4.4 vCPU-hours."]}}